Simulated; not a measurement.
{"formula": "Mn", "space_group": "P4_132", "property": "surface energy and work function", "of": {"face": "(1 1 0)", "termination": "half a plane of Mn, with Mn at 0.52 Å beneath it as cut"}, "method": {"name": "r²SCAN on a slab", "program": "dft", "known_error": "In our r²SCAN tests on four faces of Fe and Ni, work functions were 0.25 to 1.0 eV too low, and Fe's mean surface energy matched measurement; other magnets' are untested."}, "notes": ["The slab was started in the crystal's magnetic order, and no other was tried at the face.", "The surface stress is rough: in our test on one face of a metal, it went from 0.8 to 1.9 N/m with the mesh and the thickness.", "The moments are sizes, for each element's outermost atoms, however deep those lie. Each is within a sphere whose radius is about 0.4 of its atom's shortest bond, so a change in that bond at the face changes the value by that alone.", "The cut leaves half of one plane on each side, and a face that ends in a whole plane can have very different values.", "The cut breaks 52.3 Mn–Mn (2.49 to 2.88 Å) bonds per nm², for the two new faces together.", "The slab is bare and stoichiometric. A learned potential (PET-OMat) chose its cut and starting positions, from which r²SCAN relaxed it. A reconstruction may have been missed, and no other thickness was tried.", "The remaining notes are on the crystal's structure and ground state.", "A real form can lie above another if it is made at high pressure or temperature. DFT can also misrank two forms, as r²SCAN puts rutile above anatase, and hcp Co above bcc.", "r²SCAN can give a metal moments that are too large, or that the real one lacks, and can choose the wrong order.", "r²SCAN's large moments on Mn made several metals' volumes over 5% too large in our tests."], "caution": "The crystal's structure or ground state is in some doubt; see the notes after the results.", "structure": {"cell": {"a": 6.586}, "sites": [["Mn", "8c", 0.0594, 0.0594, 0.0594], ["Mn", "12d", 0.125, 0.1975, 0.4475]], "relaxed_in": "r²SCAN", "starting_structure": "a measured one from the Crystallography Open Database", "slab": {"atoms": 60, "thickness_A": 14.0, "surface_cell": {"a": 6.55, "b": 9.34, "gamma": 90.0}}}, "values": {"surface_energy_J_per_m2": 1.84, "work_function_eV": 3.85, "tensile_surface_stress_averaged_over_directions_N_per_m": 0.3, "outer_atoms_move_out_from_slab_middle_A": {"Mn": 0.04}, "moment_within_spheres_of_topmost_atoms_μB": {"Mn": 4.17}, "their_moment_within_spheres_in_the_crystal_μB": {"Mn": 3.75}}, "measured": ["Measured on Mn (I-43m): work function 4.14 eV (contact potential).", "Measured on Mn (α, I-43m): work function 3.83 eV.", "Measured on Mn (I-43m): work function 3.8 eV (photoelectric)."], "ground_state": {"method": "r²SCAN", "program": "dft", "energy_above_hull_meV_per_atom": 21, "magnetic_order": "antiferromagnetic"}, "notes_on_the_results": {"notes": ["Another cut of this face gives 1.81 J/m², as the mean of its two sides.", "The remaining notes are on the crystal's structure and ground state.", "Its volume ends 13% larger than in the measured structure from which it began, which is beyond the usual error.", "The crystal lies 21 meV per atom above another structure of this formula, in space group Im-3m.", "A non-collinear magnetic order, of which none was calculated, is likely to be lower.", "In its magnetic order, a distortion strains the crystal by up to 0.9% and shifts atoms by up to 0.04 Å, which is averaged out in the structure that is given."]}, "run_times": {"this_property": ["The learned potential PET-OMat, first guess at the structure, which DFT may not use (20 atoms): 10 s on 4 vCPUs (AMD EPYC).", "The learned potential PET-OMat, screening and relaxations of candidate slabs, 3 runs (at most 96 atoms): from 77 s to 3.4 min (both of those: 1 face) on 16 vCPUs, summing to 7.2 min.", "r²SCAN relaxation in a fixed cell, 6 runs (spin-polarised, cell with vacuum): from 4.4 min (40 atoms, 36 k-points, 7 steps) to 9.5 min (60 atoms, 16 k-points, 7 steps) on 16 vCPUs (AMD EPYC), summing to 36 min.", "r²SCAN single point, 9 runs (spin-polarised): from 2.4 min (20 atoms, 648 k-points) to 13 min (60 atoms, 36 k-points, cell with vacuum) on 16 vCPUs, summing to 51 min.", "Together these used 25 vCPU-hours.", "These runs were for 6 cuts of its faces together."]}}